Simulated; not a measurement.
{"series": "Ti adatoms on α-Al₂O₃(0001), with different endings", "what_changes": "the surface's ending", "about": "These values are gathered from the members' own records, and the series may have further members that aren't given here. A pair of members is compared in the methods that have both. The methods disagree on it if two put it in opposite orders, each by more than any stated margin, and it's otherwise too close to tell if one is within that margin. Signs are counted likewise. A percentage is null where the mean size is within the margin. Agreement between methods doesn't show that they're right.", "quantities": [{"quantity": "adsorption energy, in eV", "methods_and_checks": ["Plane-wave PAW in the DFT code. Sites and paths were searched on a learned potential that was corrected to each member's first method, and were converged in every semilocal one, while any hybrid's values are single points. An adsorption energy is from the clean slab and the free atom, and is negative where the atom binds. Against 26 measured adsorption energies of metal atoms, nearly all on metals, r²SCAN+rVV10's median error is 26% (0.53 eV; always guessing the measured median gives 15%), and it binds too strongly in 21. That misses our mark of 10%."], "members": [{"member": "bare α-Al₂O₃(0001)", "r²SCAN+rVV10": -3.371, "rev-vdW-DF2": -3.485, "PBEsol": -3.617, "HSE06+D3(BJ)": -3.369}, {"member": "hydroxylated α-Al₂O₃(0001), with 15.3 bridging OH per nm²", "note": "Its own record lists a doubt, and the adatom is only metastable on the surface. A rearranged structure has an adsorption energy of -6.21 eV in r²SCAN+rVV10. Its lowest site has opened a bond of the surface's caps.", "r²SCAN+rVV10": -3.959, "rev-vdW-DF2": -4.101, "PBEsol": -4.133, "HSE06+D3(BJ)": -3.951}], "agreement": {"margin": 0.02, "all methods": {"on_each_member's_sign": {"agree": 2, "disagree": 0}, "on_each_pair's_order": {"agree": 1, "disagree": 0}}, "rev-vdW-DF2 against r²SCAN+rVV10": {"on_each_member's_sign": {"agree": 2, "disagree": 0}, "on_each_pair's_order": {"agree": 1, "disagree": 0}, "mean_difference": -0.128, "mean_absolute_difference_as_percent_of_the_mean_size": 3.5, "mean_absolute_difference_in_changes_between_members_as_percent_of_their_mean_size": 4.8}, "PBEsol against r²SCAN+rVV10": {"on_each_member's_sign": {"agree": 2, "disagree": 0}, "on_each_pair's_order": {"agree": 1, "disagree": 0}, "mean_difference": -0.21, "mean_absolute_difference_as_percent_of_the_mean_size": 5.7, "mean_absolute_difference_in_changes_between_members_as_percent_of_their_mean_size": 12.2}, "HSE06+D3(BJ) against r²SCAN+rVV10": {"on_each_member's_sign": {"agree": 2, "disagree": 0}, "on_each_pair's_order": {"agree": 1, "disagree": 0}, "mean_difference": 0.005, "mean_absolute_difference_as_percent_of_the_mean_size": 0.1, "mean_absolute_difference_in_changes_between_members_as_percent_of_their_mean_size": 1.0}}}]}